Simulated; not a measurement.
{"formula": "Ge", "space_group": "Fd-3m", "property": "a dopant's or impurity's charge states, levels and formation energy", "of": {"defect": "Na on Ge's site"}, "series": ["Guests on Ge's site in Ge (Fd-3m)", "Na on Ge's site in different crystals"], "results": {"r²SCAN": {"method": {"name": "r²SCAN supercell at one k-point, searched from several starting structures in PBEsol, corrected for its size, and set against HSE06's band edges, with the energies of the states that are stable or nearly so from a larger supercell of 128 atoms at four k-points", "program": "VASP 6.6.1 for the supercells and the alignment of the band edges, and our DFT code for the host's permittivities, gap in HSE06 and competing phases, with our own scripts for the search, the relaxations and the size correction", "known_error": "As it's run here, against 16 measured levels of s and p elements on a site (12 in Si or Ge), this method was 0.09 eV off on average, or 7% of the gap (34% at worst), where guessing mid-gap is 31% off. That passed our mark. It gave no value for 2 more. For impurities of all sorts it missed our pass mark in Ge, since it lacked over a fifth of the levels and it often mistook the change from one guest to another: 29 levels were 24% of the gap off on average, and mostly too high. The tests of the method as it's run here weren't blind: the calculation, and our rules for which values count, were refined after results on those cases had been seen, though nothing was fitted to them. Formation energies were checked only for 8 interstitial 3d metals in Si, and were 0.43 eV (16%) from measured ones on average, and mostly too low.", "formation_energies": "They are VASP's, all lowered by 0.01 eV, which is our DFT code's difference from it on single points at a charge of −1, each with its own elements. That is because VASP's PAW files here are lighter."}, "values": {"host_band_gap_in_HSE06_eV": 0.76, "stable_charges": [-1, -3], "further_charges_may_be_stable": true, "transition_levels": [{"charges": "-1/-3", "above_valence_band_eV": 0.6, "below_conduction_band_eV": 0.16}], "formation_energy_with_fermi_level_at_valence_band_top_eV": {"-1": 3.5, "-2": 4.21, "-3": 4.7}, "formation_energy_with_fermi_level_in_mid_gap_eV": 3.12, "growth_for_these_energies": {"favours_the_defect": "most", "chemical_potentials_from_elements_at_0_K_eV": {"Na": -0.42, "Ge": 0.0}, "in_equilibrium_with": ["solid NaGe from the Materials Project"]}}, "bader_charges": {"method": "Bader's partition of r²SCAN's density in our DFT code, on VASP's structures and spins, in units of e. They are usually much smaller than formal charges.", "by_the_cell's_charge": {"−1": {"guest": 0.81, "atom_that_it_replaces": 0.0, "nearest_neighbours": [{"element": "Ge", "count": 5, "mean_charge": -0.13, "in_the_perfect_crystal": 0.0}]}, "−3": {"guest": 0.79, "atom_that_it_replaces": 0.0, "nearest_neighbours": [{"element": "Ge", "count": 7, "mean_charge": -0.16, "in_the_perfect_crystal": 0.0}]}}}, "second_code": {"method": "Our DFT code repeated the stable states in r²SCAN as single points on VASP's structures and spins, with its own PAW files and its own energies of the elements. It then searched each for a lower electronic state, with the spin free and the atoms held. The structures, the band edges, any change in a larger supercell and any hydrogen-like estimate are taken from the first calculation, so those aren't checked.", "levels_above_valence_band": {"(−1/−3)": {"VASP_eV": 0.6, "dft_eV": 0.59, "difference_as_percent_of_the_gap": -1.4}}, "formation_energy_from_the_elements_in_mid_gap": {"VASP_eV": 2.72, "dft_eV": 2.7, "difference_as_percent": -0.6}, "search_by_charge": {"−1": "It found no state more than 0.05 eV lower.", "−3": "It found no state more than 0.05 eV lower."}}}, "HSE06": {"method": {"name": "HSE06 supercell at one k-point, with the atoms relaxed from where r²SCAN left them after a search in PBEsol, and corrected for its size, with r²SCAN's changes of energy in a larger supercell of 128 atoms at four k-points", "program": "Our DFT code, after the semilocal runs in VASP 6.6.1, with our own scripts for the search, the relaxations and the size correction", "known_error": "As it's run here, against 18 measured levels of s and p elements on a site (13 in Si or Ge), this method was 0.08 eV off on average, or 9% of the gap (36% at worst), and mostly too high, where guessing mid-gap is 32% off. That passed our mark. For impurities of all sorts it missed our pass mark in Ge, since it lacked over a fifth of the levels and it often mistook the change from one guest to another: 30 levels were 24% of the gap off on average, and mostly too high. The tests of the method as it's run here weren't blind: the calculation, and our rules for which values count, were refined after results on those cases had been seen, though nothing was fitted to them."}, "values": {"host_band_gap_eV": 0.76, "stable_charges": null, "transition_levels": [{"charges": "0/-1", "above_valence_band_eV": null, "below_conduction_band_eV": null}, {"charges": "-1/-2", "above_valence_band_eV": null, "below_conduction_band_eV": null}, {"charges": "-2/-3", "above_valence_band_eV": null, "below_conduction_band_eV": null}]}}, "DD-RSH-CAM": {"method": {"name": "DD-RSH-CAM supercell at one k-point, with the atoms relaxed from where r²SCAN left them after a search in PBEsol, and corrected for its size, with r²SCAN's changes of energy in a larger supercell of 128 atoms at four k-points", "program": "Our DFT code, after the semilocal runs in VASP 6.6.1, with our own scripts for the search, the relaxations and the size correction", "known_error": "As it's run here, against 16 measured levels of s and p elements on a site (13 in Si or Ge), this method was 0.10 eV off on average, or 10% of the gap (42% at worst), and mostly too high, where guessing mid-gap is 31% off. That passed our mark. It gave no value for 2 more. For impurities of all sorts it missed our pass mark in Ge, since it lacked over a fifth of the levels and it often mistook the change from one guest to another: 30 levels were 23% of the gap off on average, and mostly too high. The tests of the method as it's run here weren't blind: the calculation, and our rules for which values count, were refined after results on those cases had been seen, though nothing was fitted to them."}, "values": {"host_band_gap_eV": 0.71, "stable_charges": null, "transition_levels": [{"charges": "0/-1", "above_valence_band_eV": null, "below_conduction_band_eV": null}, {"charges": "-1/-2", "above_valence_band_eV": null, "below_conduction_band_eV": null}, {"charges": "-2/-3", "above_valence_band_eV": null, "below_conduction_band_eV": null}]}}}, "formation_energy_from_the_elements_in_mid_gap": {"about": "The guest comes from its element at 0 K, and any atom that it replaces returns to its own, so no compound limits their chemical potentials. The Fermi level is in the middle of HSE06's gap, and each method has its own lowest charge there. The elements have r²SCAN's structures and magnetic orders in each method, but for weak moments and moves worth under 0.05 eV, and any change that r²SCAN found in a larger supercell is added in each. Unless it's noted otherwise, the r²SCAN and rev-vdW-DF2 values are VASP's, shifted by our DFT code's difference from it on single points in r²SCAN. The HSE06 value comes from the same code and supercells as its levels, with no dispersion forces. The rev-vdW-DF2 value comes from single points in VASP on r²SCAN's structures and spins, at each charge within 0.5 eV of the lowest in r²SCAN. HSE06's and rev-vdW-DF2's formation energies haven't been checked against measurements.", "r²SCAN": {"program": "VASP, shifted towards our DFT code", "charge": -1, "energy_eV": 2.7}, "HSE06": {"no_value": "It isn't settled in this method."}, "rev-vdW-DF2": {"program": "VASP, shifted towards our DFT code", "charge": -1, "energy_eV": 1.92}, "agreement": {"on_the_sign": "they agree", "spread_eV": 0.78, "spread_as_percent_of_the_mean_size": 34}}, "explaining_quantities": {"about": "These are for the first supercell, and the charges that came out stable, except those whose energy is only an estimate. Each functional relaxes from the last one's structure, and stops once it's predicted to gain under 8 meV more (16 in r²SCAN, after its first step), so distances may be a few hundredths of an Å off its own minimum, or still the last one's. One k-point can split bonds that should be equal, by as much as 6% for a soft centre in a narrow gap, and so a splitting of that size doesn't show a real distortion. A guest's move off its site may be false too. Orbitals are Kohn–Sham ones at the supercell's one k-point, which misses the band edges, and count from that functional's own valence-band top with no correction for the cell's charge, so they aren't transition levels. The nearest atoms needn't all be bonded.", "host_band_edges_on_r²SCAN's_structure_with_the_mean_potentials_aligned": {"r²SCAN": {"valence_band_top_eV": 0.0, "conduction_band_bottom_eV": 0.39}, "HSE06": {"valence_band_top_eV": -0.14, "conduction_band_bottom_eV": 0.62}}, "host_static_permittivity_in_r²SCAN_principal_values": [17.6, 17.6, 17.6], "r²SCAN": {"moments_and_shares": "within VASP's atomic spheres", "nearest_atoms_of_the_replaced_atom_Å": {"Ge": [2.45, 2.45, 2.46, 2.46]}, "by_charge": {"-1": {"nearest_atoms_Å": {"Ge": [2.7, 2.72, 2.84, 2.97, 3.04, 3.32, 3.37]}, "guest_off_its_site_Å": 1.34, "largest_move_of_a_host_atom_Å": 1.16, "the_cell's_moment_μB": 0, "highest_filled_orbital": {"percent_on_the_guest": 1}, "lowest_empty_orbital": {"eV": 0.51, "percent_on_the_guest": 1}}, "-3": {"nearest_atoms_Å": {"Ge": [2.71, 2.76, 2.78, 2.81, 3.05, 3.17, 3.17]}, "largest_move_of_a_host_atom_Å": 1.53, "the_cell's_moment_μB": 0, "highest_filled_orbital": {"eV": 0.01, "percent_on_the_guest": 0}, "lowest_empty_orbital": {"eV": 1.08, "percent_on_the_guest": 0}}}}, "HSE06": {"moments_and_shares": "Hirshfeld's and Voronoi's, in our DFT code", "nearest_atoms_of_the_replaced_atom_Å": {"Ge": [2.45, 2.45, 2.46, 2.46]}, "by_charge": {"-1": {"is_settled": false, "nearest_atoms_Å": {"Ge": [2.7, 2.72, 2.83, 2.95, 3.07, 3.33]}, "guest_off_its_site_Å": 1.32, "largest_move_of_a_host_atom_Å": 1.16, "the_cell's_moment_μB": 0, "highest_filled_orbital": {"eV": -0.23, "percent_on_the_guest": 3}, "lowest_empty_orbital": {"eV": 0.78, "percent_on_the_guest": 4}}, "-2": {"is_settled": false, "nearest_atoms_Å": {"Ge": [2.72, 2.78, 2.8, 2.83, 3.08, 3.17, 3.37]}, "guest_off_its_site_Å": 1.25, "largest_move_of_a_host_atom_Å": 1.44, "the_cell's_moment_μB": 1, "moment_on_the_guest_μB": 0.03, "highest_filled_orbital": {"eV": 0.04, "percent_on_the_guest": 3}, "lowest_empty_orbital": {"eV": 0.54, "percent_on_the_guest": 4}}, "-3": {"is_settled": false, "nearest_atoms_Å": {"Ge": [2.72, 2.76, 2.76, 2.8, 3.06, 3.17, 3.17]}, "largest_move_of_a_host_atom_Å": 1.53, "the_cell's_moment_μB": 0, "highest_filled_orbital": {"eV": -0.05, "percent_on_the_guest": 3}, "lowest_empty_orbital": {"eV": 1.44, "percent_on_the_guest": 0}}}}, "DD-RSH-CAM": {"moments_and_shares": "Hirshfeld's and Voronoi's, in our DFT code", "nearest_atoms_of_the_replaced_atom_Å": {"Ge": [2.45, 2.45, 2.46, 2.46]}, "by_charge": {"-1": {"is_settled": false, "nearest_atoms_Å": {"Ge": [2.7, 2.71, 2.82, 2.93, 3.06, 3.31]}, "guest_off_its_site_Å": 1.34, "largest_move_of_a_host_atom_Å": 1.17, "the_cell's_moment_μB": 0, "highest_filled_orbital": {"percent_on_the_guest": 3}, "lowest_empty_orbital": {"eV": 0.7, "percent_on_the_guest": 3}}, "-2": {"is_settled": false, "nearest_atoms_Å": {"Ge": [2.72, 2.77, 2.78, 2.82, 3.06, 3.15, 3.35]}, "guest_off_its_site_Å": 1.27, "largest_move_of_a_host_atom_Å": 1.46, "the_cell's_moment_μB": 1, "moment_on_the_guest_μB": 0.03, "highest_filled_orbital": {"eV": 0.04, "percent_on_the_guest": 3}, "lowest_empty_orbital": {"eV": 0.46, "percent_on_the_guest": 3}}, "-3": {"is_settled": false, "nearest_atoms_Å": {"Ge": [2.71, 2.75, 2.75, 2.79, 3.05, 3.15, 3.15]}, "largest_move_of_a_host_atom_Å": 1.54, "the_cell's_moment_μB": 0, "highest_filled_orbital": {"eV": -0.06, "percent_on_the_guest": 3}, "lowest_empty_orbital": {"eV": 1.33, "percent_on_the_guest": 0}}}}}, "structure": {"host": {"relaxed_in": "r²SCAN", "relaxed_by": "our DFT code", "origin_choice": 2, "cell": {"a": 5.676}, "sites": [["Ge", "8a", 0.125, 0.125, 0.125]], "starting_structure": "a measured one from the Crystallography Open Database"}, "defect_in_r²SCAN": {"supercell_vectors_Å": [[8.515, -8.515, 0.0], [8.515, 0.0, 8.515], [0.0, -8.515, 8.515]], "the_16_nearest_atoms_from_the_guest_by_charge_Å": {"-1": [["Ge", -1.68, 2.11, 0.04], ["Ge", 2.03, -1.68, 0.68], ["Ge", -1.24, -0.67, -2.47], ["Ge", 0.95, 1.54, -2.36], ["Ge", -0.09, -2.54, 1.68], ["Ge", 2.85, 0.44, 1.65], ["Ge", -2.95, 0.56, 1.53], ["Ge", -1.5, -0.91, 2.92], ["Ge", 1.26, 1.87, 2.92], ["Ge", -0.17, 3.34, 1.55], ["Ge", 2.67, -2.33, -1.53], ["Ge", -2.86, -2.27, -1.38], ["Ge", -1.55, -3.76, 0.12], ["Ge", 2.6, 3.2, -1.37], ["Ge", -4.32, -0.94, 0.12], ["Ge", -0.11, 0.47, 4.42]], "-3": [["Ge", 1.67, -1.49, 1.54], ["Ge", -1.79, -0.36, -2.07], ["Ge", -1.82, 2.05, 0.46], ["Ge", 0.48, 1.93, -1.98], ["Ge", -0.67, -2.08, 2.14], ["Ge", 2.24, -2.08, -0.82], ["Ge", 2.21, 0.86, 2.1], ["Ge", -3.38, -1.94, -0.9], ["Ge", -2.06, -3.41, 0.61], ["Ge", -3.41, 0.91, 2.02], ["Ge", -2.08, -0.58, 3.46], ["Ge", -0.69, -1.98, -3.6], ["Ge", 0.77, -3.44, -2.25], ["Ge", 0.75, 2.28, 3.46], ["Ge", -0.71, 3.63, 2.03], ["Ge", 2.11, 3.56, -0.89]]}}}, "notes": {"on all the methods": ["Charges from −1 to −3 were calculated, in a supercell of 54 atoms whose images lie 12.0 Å apart. There, at one mean-value k-point, away from Γ, VASP relaxed 48 defect structures with PBEsol, and then, with r²SCAN, the best at each charge that the defect held. A relaxation stops, often at its first step in the second functional, once it is predicted to gain under 4 meV more in the first or 8 meV in the second (16 after its first step), and that gain is counted. One that runs out of steps may have up to 50 meV left. The size correction (after Kumagai and Oba) uses a static permittivity of 17.6. Across a direct gap of only 0.35 eV that permittivity may be too large, and so the correction too small. Of the structures in PBEsol, 36 began from random distortions, at charges of −1, −2 and −3. Where PBEsol left other forms near the best there, the lowest few were relaxed in r²SCAN too. Last, three in PBEsol began from the best structure of a nearby charge. That stage found no clearly lower state that is counted. Since the first supercell's size can decide between close structures, seven more of them, at charges of −1, −2 and −3, were relaxed in r²SCAN in a larger one too. No clearly lower state came of that.", "Only the nearest neighbours are listed, so longer bonds may be left out.", "Every value leaves out spin–orbit coupling, which in r²SCAN narrows the host's gap by 0.09 eV (26%).", "The host was relaxed with its symmetry kept. On a coarser k-mesh that both codes took, VASP's gap with the supercell's PAW files differs from our DFT code's in HSE06 by −0.033 eV (−4.3%), and in DD-RSH-CAM by −0.028 eV (−4.0%).", "DD-RSH-CAM's share of exact exchange comes from the electronic permittivity in r²SCAN, and wasn't made self-consistent. Fitted to the screening in the random-phase approximation on r²SCAN's bands, its inverse range is 1.20 Å⁻¹.", "On r²SCAN's lattice Ge's conduction-band bottom lies at Γ in r²SCAN, and in HSE06 the valleys at Γ and L are level to within 0.01 eV. A shallow donor's estimate takes the mass at Γ, which is much lighter, so it is too shallow.", "The search can still miss a lower structure. In 91 settled defects of a random sample, twelve further random starting structures at each charge that they held lowered the least energy at some Fermi level by over 0.1 eV in 11, in r²SCAN's first supercell. The median of those falls was 0.4 eV (17% of the gap), and the largest 1.9 eV. Counting unstable charges too, 27 of 424 states fell by over 0.1 eV. This record's values include no such further random structures.", "To scale any error here, 0.1 eV is 13% of this crystal's gap in HSE06. The tests and other runs of ours that the methods' notes cite mostly used earlier builds of the programs."], "on r²SCAN": ["Aligned by the mean electrostatic potential, HSE06's valence-band top lies 0.14 eV below r²SCAN's, and its conduction-band bottom 0.23 eV above r²SCAN's, whose gap is 0.39 eV with the supercell's settings. Unless it is said below, a deep level stays put while those edges move, so its depth changes by that edge's shift.", "With r²SCAN, VASP also relaxed the states that are stable or nearly so in a larger supercell, of 128 atoms whose images lie 16.1 Å apart, and corrected them likewise. That changed their energies by +0.45 eV at −1, +0.35 eV at −2 and +0.32 eV at −3. In that cell they and the perfect crystal were last relaxed with four k-points in place of one, which by itself changed their energies by up to 0.16 eV, except that a state with a trapped or a widely spread carrier kept one, and takes that change from a state without it. The results include those changes, while the structures and the relaxation that follows a capture are the first cell's. Any other charge takes the change of the nearest one that was repeated. Counting from the valence-band top, the first cell alone gave (0/−1) shallow, about 0.012 eV from the valence-band top by a hydrogen-like model; (−1/−3) at 0.66 eV. Not all of that is settled. A still larger cell might move the formation energy by up to as much again, either way.", "The level (−1/−3) takes more than one electron at once (negative U), and there the charge −2 lies 0.11 eV higher.", "At a charge of −3, it has 7 Ge at 2.71 to 3.17 Å, where Ge had 4 Ge at 2.46 Å, and lies 1.3 Å off the site, and one Ge atom has moved 1.5 Å away from the defect's site. At a charge of −1, it has 5 Ge at 2.70 to 3.04 Å, where Ge had 4 Ge at 2.46 Å, and lies 1.3 Å off the site, and one Ge atom has moved 1.2 Å away from the defect's site.", "The following capture's numbers are only for information, and aren't settled, since a carrier has a wide orbital, which so small a cell confines. At a charge of −3 the defect can capture a hole from the valence-band top, which frees 0.49 eV. The atoms then move, by 3.8 amu^½ Å in mass-weighted distance. Any error in HSE06's gap passes into these energies. This capture is at the level (−2/−3), 0.49 eV above the valence-band top and 0.27 eV below the conduction-band bottom. That isn't among the levels above, since the state at a charge of −2 misses being stable by 0.11 eV where it comes nearest. In that state, with one unpaired electron, it has 6 Ge at 2.72 to 3.16 Å, where Ge had 4 Ge at 2.46 Å, and lies 1.3 Å off the site, and one Ge atom has moved 1.5 Å away from the defect's site.", "No run was made at a positive charge, since the search stops where PBEsol shows no level of the defect's own for more holes, so such a state isn't ruled out. That near the conduction-band bottom, and at so high a charge, (−1/−3) may not lie in the gap at all, given the error of the correction for the cell's size.", "No charge more positive than −1 was calculated. The defect may rearrange again to take more carriers, so which of those are stable isn't known.", "These numbers aren't settled, and are only for information. With the Fermi level at the valence-band top, the formation energy came out at 3.49 eV at a charge of 0. Counted from the valence-band top, the runs put the level (0/−1) at 0.01 eV.", "The level (−1/−3) lies inside r²SCAN's own conduction band, and would leave the gap if it moved with that edge to HSE06's.", "The chemical potentials rest on energies at 0 K in r²SCAN, by our DFT code, of the elements, the host and any competing phases, each relaxed within its symmetry and searched for lower magnetic states in small cells. Those phases were picked from lists of known and predicted crystals by earlier calculations and learned potentials' estimates, so one may have been missed. Unmeasured cells that seem to be only the host with a little of the guest weren't counted."], "on HSE06": ["Our DFT code then relaxed the perfect cell and three of the defect's structures in HSE06, on the same lattice. The perfect cell's atoms hardly moved. The valence-band top is the perfect cell's highest level, moved by HSE06's step from its k-point to the true top, and the gap of 0.8 eV is HSE06's by our DFT code.", "The study in r²SCAN has these doubts. No charge more positive than −1 was calculated. The defect may rearrange again to take more carriers, so which of those are stable isn't known. The hybrid started only from its structures, so a level beside a charge of 0 isn't settled here either.", "A carrier is widely spread in the hybrid. Such an electron's level is less sure. The levels beside a charge of −2 aren't settled.", "At each structure's end our DFT code searched for a lower electronic state, with the net spin free. The atoms were held in that search, so it can miss a state that is lower only once they have moved. For the states that count it found none more than 0.03 eV lower.", "With r²SCAN, VASP also relaxed the states that are stable or nearly so in a larger supercell, of 128 atoms whose images lie 16.1 Å apart, and corrected them likewise. That changed their energies by +0.45 eV at −1, +0.35 eV at −2 and +0.32 eV at −3. In that cell they and the perfect crystal were last relaxed with four k-points in place of one, which by itself changed their energies by up to 0.16 eV, except that a state with a trapped or a widely spread carrier kept one, and takes that change from a state without it. HSE06 wasn't run in that cell, and its energies at those charges are given the same changes. Any other charge takes the change of the nearest one that was repeated.", "As the Fermi level rises through the gap, the defect's charge seems to go from 0 to −1, then −2, then −3. (0/−1) is shallow: no supercell had that charge, and a hydrogen-like model with a calculated band mass of 0.27 free-electron masses binds it by roughly 0.012 eV. (−1/−2) isn't settled, and came out 0.55 eV above the valence-band top and 0.21 eV below the conduction-band bottom. (−2/−3) isn't settled, and came out 0.58 eV above the valence-band top and 0.18 eV below the conduction-band bottom. No positive state was found to be stable in the gap.", "Counting from the valence-band top, the study from r²SCAN's energies, in the same gap, has (0/−1) shallow, about 0.012 eV from the valence-band top by a hydrogen-like model; (−1/−3) at 0.60 eV. Not all of that study's levels are settled.", "At a charge of −3, it has 7 Ge at 2.72 to 3.17 Å, where Ge had 4 Ge at 2.46 Å, and lies 1.3 Å off the site, and one Ge atom has moved 1.5 Å away from the defect's site. At a charge of −2, with one unpaired electron, it has 6 Ge at 2.72 to 3.17 Å, where Ge had 4 Ge at 2.46 Å, and lies 1.2 Å off the site, and one Ge atom has moved 1.4 Å away from the defect's site. At a charge of −1, it has 5 Ge at 2.70 to 3.07 Å, where Ge had 4 Ge at 2.46 Å, and lies 1.3 Å off the site, and one Ge atom has moved 1.2 Å away from the defect's site.", "The defect's own relaxation in HSE06 gained 0.01 eV at −1, 0.01 eV at −2 and 0.01 eV at −3. At a charge of −2 a carrier has a wide orbital, which in so small a cell gains up to 0.11 eV too much by exchange with itself, so it may be bound that much less.", "The following capture's numbers are only for information, and aren't settled, since its level isn't. At a charge of −2 the defect can capture a hole from the valence-band top, which frees 0.55 eV. The atoms then move, by 6.5 amu^½ Å in mass-weighted distance, and give 0.27 eV to phonons, so the emission peaks at 0.29 eV. By the forces that set off that motion, the phonons' mean energy is 15 meV, and so the Huang–Rhys factor is 18. That makes the band 0.15 eV wide at half its height in the cold, and 0.28 eV at 300 K. The two states' parabolas cross 0.08 eV up, which is the classical barrier to capture without light. Any error in HSE06's gap passes into these energies.", "No run was made at a charge of 0, so a deeper state there isn't ruled out. No run was made at a positive charge, since the search stops where PBEsol shows no level of the defect's own for more holes, so such a state isn't ruled out. That near the conduction-band bottom, and at so high a charge, (−1/−2) and (−2/−3) may not lie in the gap at all, given the error of the correction for the cell's size."], "on DD-RSH-CAM": ["Our DFT code then relaxed the perfect cell and three of the defect's structures in DD-RSH-CAM, on the same lattice. The perfect cell's atoms hardly moved. The valence-band top is the perfect cell's highest level, moved by DD-RSH-CAM's step from its k-point to the true top, and the gap of 0.7 eV is DD-RSH-CAM's by our DFT code. DD-RSH-CAM's share of exact exchange falls from 100% at short range to 6% at long range, which is the inverse of the crystal's electronic permittivity, and is half way between at 0.4 Å.", "The study in r²SCAN has these doubts. No charge more positive than −1 was calculated. The defect may rearrange again to take more carriers, so which of those are stable isn't known. The hybrid started only from its structures, so a level beside a charge of 0 isn't settled here either.", "A carrier is widely spread in the hybrid. Such an electron's level is less sure. The levels beside a charge of −2 aren't settled.", "At each structure's end our DFT code searched for a lower electronic state, with the net spin free. The atoms were held in that search, so it can miss a state that is lower only once they have moved. For the states that count it found none more than 0.03 eV lower.", "With r²SCAN, VASP also relaxed the states that are stable or nearly so in a larger supercell, of 128 atoms whose images lie 16.1 Å apart, and corrected them likewise. That changed their energies by +0.45 eV at −1, +0.35 eV at −2 and +0.32 eV at −3. In that cell they and the perfect crystal were last relaxed with four k-points in place of one, which by itself changed their energies by up to 0.16 eV, except that a state with a trapped or a widely spread carrier kept one, and takes that change from a state without it. DD-RSH-CAM wasn't run in that cell, and its energies at those charges are given the same changes. Any other charge takes the change of the nearest one that was repeated.", "As the Fermi level rises through the gap, the defect's charge seems to go from 0 to −1, then −2, then −3. (0/−1) is shallow: no supercell had that charge, and a hydrogen-like model with a calculated band mass of 0.27 free-electron masses binds it by roughly 0.012 eV. (−1/−2) isn't settled, and came out 0.52 eV above the valence-band top and 0.19 eV below the conduction-band bottom. (−2/−3) isn't settled, and came out 0.53 eV above the valence-band top and 0.18 eV below the conduction-band bottom. No positive state was found to be stable in the gap.", "Counting from the valence-band top, the study from r²SCAN's energies, in HSE06's gap of 0.8 eV, has (0/−1) shallow, about 0.012 eV from the valence-band top by a hydrogen-like model; (−1/−3) at 0.60 eV. That puts (−1/−3) 0.16 eV below HSE06's conduction-band bottom. Not all of that study's levels are settled.", "At a charge of −3, it has 7 Ge at 2.71 to 3.15 Å, where Ge had 4 Ge at 2.46 Å, and lies 1.3 Å off the site, and one Ge atom has moved 1.5 Å away from the defect's site. At a charge of −2, with one unpaired electron, it has 6 Ge at 2.72 to 3.15 Å, where Ge had 4 Ge at 2.46 Å, and lies 1.3 Å off the site, and one Ge atom has moved 1.5 Å away from the defect's site. At a charge of −1, it has 5 Ge at 2.70 to 3.06 Å, where Ge had 4 Ge at 2.46 Å, and lies 1.3 Å off the site, and one Ge atom has moved 1.2 Å away from the defect's site.", "The defect's own relaxation in DD-RSH-CAM gained 0.02 eV at −1, 0.02 eV at −2 and 0.02 eV at −3. At a charge of −2 a carrier has a wide orbital, which in so small a cell gains up to 0.10 eV too much by exchange with itself, so it may be bound that much less.", "The following capture's numbers are only for information, and aren't settled, since its level isn't. At a charge of −2 the defect can capture a hole from the valence-band top, which frees 0.52 eV. The atoms then move, by 6.6 amu^½ Å in mass-weighted distance, and give 0.25 eV to phonons, so the emission peaks at 0.27 eV. Of that relaxation, 0.03 eV is the correction for the cell's size. The motion and its forces are only those within the cell. By the forces that set off that motion, the phonons' mean energy is 15 meV, and so the Huang–Rhys factor is 17. That makes the band 0.14 eV wide at half its height in the cold, and 0.27 eV at 300 K. The two states' parabolas cross 0.07 eV up, which is the classical barrier to capture without light. Any error in DD-RSH-CAM's gap passes into these energies.", "No run was made at a charge of 0, so a deeper state there isn't ruled out. No run was made at a positive charge, since the search stops where PBEsol shows no level of the defect's own for more holes, so such a state isn't ruled out. That near the conduction-band bottom, and at so high a charge, (−1/−2) and (−2/−3) may not lie in the gap at all, given the error of the correction for the cell's size."]}, "run_times": ["HSE06 single point, with a search for lower states, in our DFT code, 2 runs (54 atoms): 10 to 15 s each on one H200.", "HSE06 relaxation, with a search for lower states, in our DFT code, 3 runs (54 atoms): 12 to 16 s each on one H200.", "HSE06 band edges of the host in our DFT code (2 atoms): 6 s on 16 vCPUs (AMD EPYC).", "HSE06 relaxation, with a search for lower states, in our DFT code (54 atoms): 20 s on one H100.", "DD-RSH-CAM single point, with a search for lower states, in our DFT code (54 atoms): 21 s on one H200.", "DD-RSH-CAM relaxation, with a search for lower states, in our DFT code, 3 runs (54 atoms): 12 to 22 s each on one H200.", "DD-RSH-CAM band edges of the host in our DFT code (2 atoms): 5 s on 16 vCPUs (AMD EPYC).", "DD-RSH-CAM relaxation, with a search for lower states, in our DFT code (54 atoms): 20 s on one H100.", "DD-RSH-CAM single point, with a search for lower states, in our DFT code (54 atoms): 12 s on one H100.", "HSE06 single point of a reference in our DFT code, 2 runs (1 to 2 atoms): 14 to 16 s each on 8 vCPUs (AMD EPYC).", "r²SCAN single point, with a search for lower states, in our DFT code, 3 runs (54 atoms): 26 to 94 s each on 8 vCPUs (AMD EPYC).", "r²SCAN single point of a reference in our DFT code, 2 runs (1 to 2 atoms): 4 to 6 s each on 8 vCPUs (AMD EPYC)."]}